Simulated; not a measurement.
{"formula": "Hf2TiFe2Pd2As4", "space_group": "Pm", "property": "band gap", "method": {"name": "HSE06, without phonons or spin–orbit coupling", "program": "dft", "known_error": "In our tests HSE06 closed several narrow gaps, of up to 0.3 eV, and an optical one of 0.75 eV. A zero can also be false where the real crystal has a lower symmetry."}, "notes": ["The run keeps the crystal's symmetry, so it could miss a gap that needs orbitals or charges to order.", "The remaining notes are on the crystal's structure and ground state.", "r²SCAN puts the magnetic metals Cr, Fe and Co too low in energy beside many of their compounds, so one that has been made can seem unstable, most of all where that element is among its competing phases.", "r²SCAN can give a metal moments that are too large, or that the real one lacks, and can choose the wrong order."], "values": {"band_gap_eV": 0.0}, "structure": {"cell": {"a": 6.461, "b": 3.788, "c": 7.548, "beta": 91.54}, "sites": [["Hf", "1a", 0, 0, 0], ["Hf", "1b", 0.0969, 0.5, 0.367], ["Ti", "1a", 0.5038, 0, 0.8646], ["Fe", "1a", 0.9378, 0, 0.6439], ["Fe", "1b", 0.1612, 0.5, 0.7294], ["Pd", "1a", 0.4057, 0, 0.25], ["Pd", "1b", 0.706, 0.5, 0.1202], ["As", "1a", 0.3203, 0, 0.5693], ["As", "1a", 0.7982, 0, 0.336], ["As", "1b", 0.3, 0.5, 0.0357], ["As", "1b", 0.7702, 0.5, 0.7848]], "relaxed_in": "r²SCAN", "starting_structure": "a calculated one from the Open Quantum Materials Database"}, "ground_state": {"method": "r²SCAN", "program": "dft", "energy_above_hull_meV_per_atom": 37, "band_gap_eV": 0.0, "band_gap_with_spin_orbit_eV": 0.0, "magnetic_order": "ferromagnetic"}, "notes_on_the_results": {"notes": ["The valence and conduction bands overlap, by at least 0.51 eV.", "Neither spin has a gap at the Fermi level in HSE06."]}, "run_times": {"this_property": ["HSE06 single point with band energies (11 atoms, 105 k-points, bands at 15 k-points, spin-polarised): 4.5 min on 16 vCPUs (Intel Xeon).", "HSE06 single point (11 atoms, 105 k-points, spin-polarised): 77 s on 16 vCPUs (AMD EPYC).", "Together these used 93 vCPU-minutes."]}}